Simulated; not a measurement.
{"formula": "IrBiSb", "space_group": "P2_1/c", "property": "orbital make-up of the electronic states", "method": {"name": "r²SCAN, with Löwdin's projections of the states", "program": "our DFT code", "known_error": "In our tests on 61 crystals, our DFT code and VASP agreed within 0.05 eV on a centre and 1 point on a share nine times in ten, but another choice of orbitals often changes a share by 10 to 60% of itself, and typically moves a centre by 0.1 eV, or by 0.3 for an early metal's d and 0.7 for a metal's p."}, "notes": ["Our DFT code projects the states on free atoms' orbitals, made orthogonal by Löwdin's method, and our own script averages over energy, so counts and shares are approximate.", "A shell's centre is the mean energy of the middle 80% of its filled states, over all its element's atoms, and its marks are the means around their 10% and 90% points. Its count includes its share of the bonds, so a formally empty shell has one too.", "Energies are from the valence-band top, and states are counted down to −12 eV, or −17 for Bi 6s, Bi 6p, Sb 5s and Sb 5p. A shell may have gaps between its marks, so its centre is a mean and needn't be a level. Weight in a distant band can pull a mark far out, and the centre too.", "The shares of the highest filled and the lowest empty state are means over any states that are degenerate with them. Those within 0.3 eV can differ, since a flatter band nearby can outweigh that state.", "The rest of the states lies in shells that aren't named, such as most elements' outer s, or in no orbital, as between the atoms. Most metals' empty p shells aren't projected on, so their neighbours' counts and shares take in part of that weight.", "These states are calculated without spin–orbit coupling, which would split Bi 6p, Ir 5d and Sb 5p.", "The remaining notes are on the crystal's structure and ground state.", "Without spin–orbit coupling, the gap in r²SCAN of a compound of Pb, Bi or Po can be far wider than the real one, as it is in PbTe and Bi₂Te₃."], "structure": {"cell": {"a": 6.804, "b": 6.716, "c": 6.877, "beta": 114.97}, "sites": [["Ir", "4e", 0.2182, 0.0074, 0.2076], ["Bi", "4e", 0.351, 0.6362, 0.1263], ["Sb", "4e", 0.1524, 0.1391, 0.8278]], "relaxed_in": "r²SCAN", "starting_structure": "a calculated one, made by putting other elements into a structure from the Materials Project or the Crystallography Open Database and relaxing it with the learned potential PET-OMat"}, "values": {"filled_shells": {"Ir 5d": {"electrons_per_atom": 8.1, "centre_eV": -3.03, "lower_mark_eV": -5.2, "upper_mark_eV": -1.5}, "Bi 6s": {"electrons_per_atom": 1.8, "centre_eV": -11.19, "lower_mark_eV": -12.6, "upper_mark_eV": -6.8}, "Bi 6p": {"electrons_per_atom": 3.2, "centre_eV": -3.22, "lower_mark_eV": -6.9, "upper_mark_eV": -0.9}, "Sb 5s": {"electrons_per_atom": 1.7, "centre_eV": -9.76, "lower_mark_eV": -11.8, "upper_mark_eV": -5.0}, "Sb 5p": {"electrons_per_atom": 3.2, "centre_eV": -3.63, "lower_mark_eV": -6.8, "upper_mark_eV": -1.0}}, "shares_within_0.3_eV_of_the_valence_band_top_percent": {"Bi 6p": 41, "Sb 5p": 37, "Ir 5d": 12, "Sb 5s": 2, "Bi 6s": 2, "the rest": 6}, "shares_within_0.3_eV_of_the_conduction_band_bottom_percent": {"Ir 5d": 51, "Sb 5p": 15, "Bi 6p": 11, "Sb 5s": 9, "Bi 6s": 8, "the rest": 5}, "shares_of_the_highest_filled_state_percent": {"Sb 5p": 45, "Bi 6p": 43, "Ir 5d": 4, "Bi 6s": 2, "Sb 5s": 1, "the rest": 5}, "shares_of_the_lowest_empty_state_percent": {"Ir 5d": 56, "Sb 5s": 15, "Bi 6p": 10, "Sb 5p": 9, "Bi 6s": 6, "the rest": 5}}, "ground_state": {"method": "r²SCAN", "program": "our DFT code", "energy_above_hull_meV_per_atom": 0, "magnetic_order": "none"}, "run_times": {"this_property": ["Our DFT code, r²SCAN single point with density of states (12 atoms, 5×5×5 k-mesh, 9×9×9 k-mesh for the density of states): 38 s on 16 vCPUs (AMD EPYC)."]}}